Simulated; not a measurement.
{"formula": "Rh5Al6", "space_group": "Immm", "property": "Bader charges", "method": {"name": "r²SCAN, with Bader's analysis of the density", "program": "our DFT code", "known_error": "In our tests on over 100 crystals, our DFT code's and VASP's mean charges of an element differed by 0.01 e in the median, and by about 0.3 e at most, in perchlorates, where our DFT code's match a calculation with all the electrons."}, "notes": ["Sites are numbered by element in the order of the structure's list, and are given only where an element's atoms differ by 0.05 e or more.", "A Bader charge is not an oxidation state: in a salt it's usually smaller, and in an alloy it also counts how the atoms share the space.", "Our own script averages the atoms' charges, and gives any maximum of the density on a bond between two like atoms of a non-metal or metalloid to those atoms.", "Electrons between the atoms, as in an electride, count as an atom's unless the density has a maximum there."], "values": {"mean_charges_e": {"Rh": -2.39, "Al": 1.99}, "charges_of_unlike_sites_e": {"Rh1": -2.45, "Rh2": -2.8, "Rh3": -1.95, "Al1": 1.95, "Al2": 2.01}, "mean_basin_volumes_Å3": {"Rh": 23.8, "Al": 5.9}}, "structure": {"cell": {"a": 4.212, "b": 5.816, "c": 12.64}, "sites": [["Rh", "2a", 0, 0, 0], ["Rh", "4i", 0, 0, 0.3292], ["Rh", "4j", 0.5, 0, 0.1619], ["Al", "4h", 0, 0.2344, 0.5], ["Al", "8l", 0, 0.2576, 0.1632]], "relaxed_in": "r²SCAN", "starting_structure": "a calculated one from the Alexandria database"}, "ground_state": {"method": "r²SCAN", "program": "our DFT code", "energy_above_hull_meV_per_atom": 24, "magnetic_order": "none"}, "run_times": {"this_property": ["Our DFT code, r²SCAN single point with Bader charges (11 atoms, 576 k-points): 32 s on 4 vCPUs (AMD EPYC)."]}}